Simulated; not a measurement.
{"formula": "NiRhPt2", "space_group": "P4/mmm", "property": "Bader charges", "method": {"name": "r²SCAN, with Bader's analysis of the density", "program": "our DFT code", "known_error": "In our tests on over 100 crystals, our DFT code's and VASP's mean charges of an element differed by 0.01 e in the median, and by about 0.3 e at most, in perchlorates, where our DFT code's match a calculation with all the electrons."}, "notes": ["A Bader charge is not an oxidation state: in a salt it's usually smaller, and in an alloy it also counts how the atoms share the space.", "Our own script averages the atoms' charges, and gives any maximum of the density on a bond between two like atoms of a non-metal or metalloid to those atoms.", "Electrons between the atoms, as in an electride, count as an atom's unless the density has a maximum there.", "The values leave out spin–orbit coupling.", "The remaining notes are on the crystal's structure and ground state.", "r²SCAN can give a metal moments that are too large, or that the real one lacks, and can choose the wrong order."], "caution": "The crystal's structure or ground state is in some doubt; see the notes after the results.", "structure": {"cell": {"a": 3.817, "c": 3.812}, "sites": [["Ni", "1a", 0, 0, 0], ["Rh", "1c", 0.5, 0.5, 0], ["Pt", "2e", 0, 0.5, 0.5]], "relaxed_in": "r²SCAN", "starting_structure": "a calculated one from the Alexandria database"}, "values": {"mean_charges_e": {"Ni": 0.48, "Rh": 0.11, "Pt": -0.29}, "mean_basin_volumes_Å3": {"Ni": 9.9, "Rh": 13.7, "Pt": 15.9}}, "ground_state": {"method": "r²SCAN", "program": "our DFT code", "energy_above_hull_meV_per_atom": 29, "magnetic_order": "ferromagnetic"}, "notes_on_the_results": {"notes": ["The remaining notes are on the crystal's structure and ground state.", "Another structure of this formula, one built by analogy with a form of CoNiPt₂, in space group P4/mmm too but with its atoms arranged differently, lies 10 meV per atom below the crystal."]}, "run_times": {"this_property": ["Our DFT code, r²SCAN single point with Bader charges (4 atoms, 4,050 k-points, spin-polarised): 2.0 min on 4 vCPUs (Intel Xeon)."]}}